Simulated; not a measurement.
{"formula": "MgCdSe2", "space_group": "Pmc2_1", "property": "electronic permittivity and Born charges", "method": {"name": "HSE06 perturbation theory, with the ions held, on the structure from r²SCAN+rVV10", "program": "dft", "known_error": "In our tests of HSE06 on 19 crystals without moments, the electronic permittivity was typically 2% from the measured one, and at worst 35% too low."}, "notes": ["The indices and the reflectance, at normal incidence, hold well below the gap and above the vibrations, and the polarisability is by Clausius and Mossotti's relation. A single permittivity is a mean over directions, and the single index and the reflectance follow from the mean electronic permittivity. The principal indices are listed lowest first, and the birefringence is their spread.", "Tensors have x along a and y in the plane of a and b, and a Born tensor is that of the atom at its site's listed position, with a row for each direction of the field. An element's sites are numbered in the structure's order.", "The structure's stability wasn't tested in HSE06.", "The remaining notes are on the crystal's structure and ground state.", "The gap in r²SCAN+rVV10 is typically 20 to 30% too narrow, by our tests."], "caution": "Some of these results are doubtful; see the notes after them.", "values": {"electronic_permittivity": 4.98, "refractive_index": 2.23, "principal_refractive_indices": [2.22, 2.227, 2.248], "birefringence": 0.028, "reflectance_below_the_gap": 0.145, "electronic_polarisability_Å3_per_formula_unit": 14.8, "electronic_permittivity_tensor": [[4.96, 0, 0], [0, 4.93, 0], [0, 0, 5.05]], "born_charges_e": [{"site": "Mg", "mean": 1.93, "tensor": [[1.84, 0, 0], [0, 1.99, -0.09], [0, 0.15, 1.97]]}, {"site": "Cd", "mean": 2.13, "tensor": [[2.17, 0, 0], [0, 2.02, -0.09], [0, 0.14, 2.2]]}, {"site": "Se1", "mean": -2.07, "tensor": [[-2.13, 0, 0], [0, -2.01, 0.05], [0, -0.01, -2.06]]}, {"site": "Se2", "mean": -2.0, "tensor": [[-1.88, 0, 0], [0, -2.0, 0.03], [0, 0, -2.11]]}]}, "structure": {"cell": {"a": 4.265, "b": 7.364, "c": 6.928}, "sites": [["Mg", "2a", 0, 0.1665, 0], ["Cd", "2b", 0.5, 0.3317, 0.4983], ["Se", "2a", 0, 0.1594, 0.6297], ["Se", "2b", 0.5, 0.3269, 0.1157]], "relaxed_in": "r²SCAN+rVV10", "starting_structure": "a calculated one from the Alexandria database"}, "ground_state": {"method": "r²SCAN+rVV10", "program": "dft", "energy_above_hull_meV_per_atom": 12, "magnetic_order": "none"}, "notes_on_the_results": {"notes": ["Those differ slightly, which adds to the error of any difference between the runs, and can by itself fail a check.", "The field's k-mesh was a little too coarse. So HSE06's response is corrected by two thirds of the change that r²SCAN shows from that mesh to a converged one, since HSE06's electronic permittivity changed by about that share in our tests. Uncorrected, the mean electronic permittivity is 4.87."]}, "run_times": {"this_property": ["HSE06 single point (8 atoms, 24 k-points): 13 s on 16 vCPUs (AMD EPYC).", "HSE06 DFPT permittivity and Born charges with their ground state (8 atoms, 24 k-points): 8.5 min on 16 vCPUs (AMD EPYC).", "r²SCAN DFPT permittivity and Born charges with their ground state (8 atoms, 24 k-points): 1.7 min on 4 vCPUs (AMD EPYC).", "r²SCAN DFPT permittivity and Born charges with their ground state (8 atoms, 72 k-points, 200-point k-mesh for the density and further k-points of its own for the field's response): 36 s on 16 vCPUs (AMD EPYC).", "Together these used 2.6 vCPU-hours."]}}